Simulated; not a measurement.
{"formula": "Na3FeO3", "space_group": "Cc", "property": "Bader charges", "method": {"name": "r²SCAN+U (U = 2.5 eV on Fe), with Bader's analysis of the density", "program": "our DFT code", "known_error": "In our tests on over 100 crystals, our DFT code's and VASP's mean charges of an element differed by 0.01 e in the median, and by about 0.3 e at most, in perchlorates, where our DFT code's match a calculation with all the electrons."}, "notes": ["Sites are numbered by element in the order of the structure's list, and are given only where an element's atoms differ by 0.05 e or more.", "A Bader charge is not an oxidation state: in a salt it's usually smaller, and in an alloy it also counts how the atoms share the space.", "Our own script averages the atoms' charges, and gives any maximum of the density on a bond between two like atoms of a non-metal or metalloid to those atoms.", "The remaining notes are on the crystal's structure and ground state.", "A real form can lie above another if it is made at high pressure or temperature. DFT can also misrank two forms, as r²SCAN puts rutile above anatase, and hcp Co above bcc.", "In our tests on oxides, the gap in r²SCAN with a U missed measured ones by 0.5 eV on average, and was about as often too wide as too narrow.", "r²SCAN+U can choose the wrong magnetic order, or give one to a crystal that really has none."], "structure": {"cell": {"a": 13.175, "b": 10.675, "c": 6.1, "beta": 116.8}, "sites": [["Na", "4a", 0, 0.0248, 0], ["Na", "4a", 0.0176, 0.4777, 0.4135], ["Na", "4a", 0.1231, 0.2899, 0.881], ["Na", "4a", 0.2524, 0.0444, 0.9303], ["Na", "4a", 0.2616, 0.4727, 0.6589], ["Na", "4a", 0.3627, 0.2361, 0.3667], ["Fe", "4a", 0.1334, 0.2383, 0.3487], ["Fe", "4a", 0.3881, 0.2632, 0.9256], ["O", "4a", 0.1417, 0.4022, 0.2495], ["O", "4a", 0.1804, 0.1258, 0.1767], ["O", "4a", 0.2339, 0.2315, 0.69], ["O", "4a", 0.3851, 0.3991, 0.1103], ["O", "4a", 0.438, 0.1236, 0.128], ["O", "4a", 0.4802, 0.3041, 0.7692]], "relaxed_in": "r²SCAN+U (U = 2.5 eV on Fe)", "starting_structure": "a measured one from the Crystallography Open Database"}, "values": {"mean_charges_e": {"Na": 0.86, "Fe": 1.69, "O": -1.42}, "charges_of_unlike_sites_e": {"O1": -1.44, "O2": -1.45, "O3": -1.39, "O4": -1.43, "O5": -1.44, "O6": -1.38}, "mean_basin_volumes_Å3": {"Na": 9.1, "Fe": 10.1, "O": 19.5}}, "ground_state": {"method": "r²SCAN+U", "program": "our DFT code", "energy_above_hull_meV_per_atom": 7, "magnetic_order": "ferrimagnetic"}, "notes_on_the_results": {"notes": ["The remaining notes are on the crystal's structure and ground state.", "The crystal lies 7 meV per atom above another structure of this formula, a measured one (COD 1534968) in space group P2_1/c.", "Its opposed Fe moments are equal, as in an antiferromagnet, and it counts as ferrimagnetic only because no symmetry relates their sites."]}, "run_times": {"this_property": ["Our DFT code, r²SCAN+U single point with Bader charges (28 atoms, 144 k-points, spin-polarised): 92 s on 16 vCPUs (AMD EPYC)."]}}